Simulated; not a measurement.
{"series": "A free film of a compound in the phase wurtzite (P6₃mc) with (11-20) faces, 10 layers of cations thick, at its crystal's own lattice, with 4 × (H2O taken up) on each face of the cell", "what_changes": "the compound", "about": "These values are gathered from the members' own records, and the series may have further members that aren't given here. A pair of members is compared in the methods that have both. The methods disagree on it if two put it in opposite orders, each by more than any stated margin, and it's otherwise too close to tell if one is within that margin. Signs are counted likewise. A percentage is null where the mean size is within the margin. Agreement between methods doesn't show that they're right.", "quantities": [{"quantity": "the mean surface energy of its two faces, against free H2O at 0 K, in J/m²", "methods_and_checks": ["Single points, in VASP unless another code is named, on r²SCAN+rVV10 structures that the learned potential PET-MAD searched, at 0 K with static nuclei. One-shot HSE06 is HSE06's energy and levels on r²SCAN+rVV10's orbitals, without self-consistency. r²SCAN+rVV10's adsorption energies of water, with no vibrations, against 10 heats measured on oxides' powders: 39% off on average (our mark is 25%), and 10 are too large in size; the changes between them are 59% off (mark 50%), and 26 of 33 go the right way. This missed our marks. r²SCAN+rVV10's adsorption energies of water and ammonia, with no vibrations, against 6 from thermal desorption off single faces of TiO2 and MgO: 24% off on average (our mark is 25%), and 5 are too large in size; the changes between them are 40% off (mark 50%), and 6 of 6 go the right way. This met our marks. r²SCAN+rVV10's surface energies with water, against 7 measured on powders: 62% off on average (our mark is 25%), and 0 are too large in size; the changes between them are 92% off (mark 50%), and 13 of 17 go the right way. This missed our marks. A search with twice the effort, from another seed, found a lower form, by over 0.02 J/m², in 3 of 34 films with an ending or moved ions that keep their phase. The largest gain was 0.09 J/m², or 8% of their mean surface energy. The records give the forms so found, but a film with no such start may have missed as much."], "members": [{"member": "AlN", "note": "Some of its molecules are on no cation, and its levels depend on how those are turned, so they aren't compared.", "r²SCAN+rVV10": -2.843, "r²SCAN": -2.767, "PBEsol": -2.524, "LDA": -3.17, "one-shot HSE06": -2.329}, {"member": "GaN", "note": "It was cut through a plane of cations, which left at least one face grooved or stepped, with its outer plane only partly filled. Its layers here are equal groups of cations in order of their heights as cut, and one may span two planes. It lies on another cut of the crystal than the one that breaks the fewest bonds, on which it ended higher or left its phase. Like films may lie on either cut, and a difference between them can be mainly due to that. The bare film that its change counts from lies on another cut of the crystal, so that change includes rearranging the film from one cut to the other. Some of its molecules are on no cation, and its levels depend on how those are turned, so they aren't compared.", "r²SCAN+rVV10": -1.583, "r²SCAN": -1.564, "PBEsol": -1.479, "LDA": -2.019, "one-shot HSE06": -1.288}, {"member": "ZnO", "note": "It was cut through a plane of cations, which left at least one face grooved or stepped, with its outer plane only partly filled. Its layers here are equal groups of cations in order of their heights as cut, and one may span two planes. It lies on another cut of the crystal than the one that breaks the fewest bonds, on which it ended higher or left its phase. Like films may lie on either cut, and a difference between them can be mainly due to that. The bare film that its change counts from lies on another cut of the crystal, so that change includes rearranging the film from one cut to the other. Some of its molecules are on no cation, and its levels depend on how those are turned, so they aren't compared.", "r²SCAN+rVV10": -0.995, "r²SCAN": -0.932, "PBEsol": -0.964, "LDA": -1.495, "one-shot HSE06": -0.766}], "agreement": {"margin": 0.02, "all methods": {"on_each_member's_sign": {"agree": 3, "disagree": 0}, "on_each_pair's_order": {"agree": 3, "disagree": 0}}, "r²SCAN against r²SCAN+rVV10": {"on_each_member's_sign": {"agree": 3, "disagree": 0}, "on_each_pair's_order": {"agree": 3, "disagree": 0}, "mean_difference": 0.0527, "mean_absolute_difference_as_percent_of_the_mean_size": 2.9, "mean_absolute_difference_in_changes_between_members_as_percent_of_their_mean_size": 3.1}, "PBEsol against r²SCAN+rVV10": {"on_each_member's_sign": {"agree": 3, "disagree": 0}, "on_each_pair's_order": {"agree": 3, "disagree": 0}, "mean_difference": 0.151, "mean_absolute_difference_as_percent_of_the_mean_size": 8.4, "mean_absolute_difference_in_changes_between_members_as_percent_of_their_mean_size": 15.6}, "LDA against r²SCAN+rVV10": {"on_each_member's_sign": {"agree": 3, "disagree": 0}, "on_each_pair's_order": {"agree": 3, "disagree": 0}, "mean_difference": -0.421, "mean_absolute_difference_as_percent_of_the_mean_size": 23.3, "mean_absolute_difference_in_changes_between_members_as_percent_of_their_mean_size": 9.4}, "one-shot HSE06 against r²SCAN+rVV10": {"on_each_member's_sign": {"agree": 3, "disagree": 0}, "on_each_pair's_order": {"agree": 3, "disagree": 0}, "mean_difference": 0.346, "mean_absolute_difference_as_percent_of_the_mean_size": 19.1, "mean_absolute_difference_in_changes_between_members_as_percent_of_their_mean_size": 15.4}}}, {"quantity": "the film's energy over the compound's usual crystal, against free H2O at 0 K, in meV per cation", "methods_and_checks": ["Single points, in VASP unless another code is named, on r²SCAN+rVV10 structures that the learned potential PET-MAD searched, at 0 K with static nuclei. One-shot HSE06 is HSE06's energy and levels on r²SCAN+rVV10's orbitals, without self-consistency. r²SCAN+rVV10's adsorption energies of water, with no vibrations, against 10 heats measured on oxides' powders: 39% off on average (our mark is 25%), and 10 are too large in size; the changes between them are 59% off (mark 50%), and 26 of 33 go the right way. This missed our marks. r²SCAN+rVV10's adsorption energies of water and ammonia, with no vibrations, against 6 from thermal desorption off single faces of TiO2 and MgO: 24% off on average (our mark is 25%), and 5 are too large in size; the changes between them are 40% off (mark 50%), and 6 of 6 go the right way. This met our marks. r²SCAN+rVV10's surface energies with water, against 7 measured on powders: 62% off on average (our mark is 25%), and 0 are too large in size; the changes between them are 92% off (mark 50%), and 13 of 17 go the right way. This missed our marks. A search with twice the effort, from another seed, found a lower form, by over 0.02 J/m², in 3 of 34 films with an ending or moved ions that keep their phase. The largest gain was 0.09 J/m², or 8% of their mean surface energy. The records give the forms so found, but a film with no such start may have missed as much."], "members": [{"member": "AlN", "note": "Some of its molecules are on no cation, and its levels depend on how those are turned, so they aren't compared.", "r²SCAN+rVV10": -473.7, "r²SCAN": -461.1, "PBEsol": -420.6, "LDA": -528.2, "one-shot HSE06": -388.1}, {"member": "GaN", "note": "It was cut through a plane of cations, which left at least one face grooved or stepped, with its outer plane only partly filled. Its layers here are equal groups of cations in order of their heights as cut, and one may span two planes. It lies on another cut of the crystal than the one that breaks the fewest bonds, on which it ended higher or left its phase. Like films may lie on either cut, and a difference between them can be mainly due to that. The bare film that its change counts from lies on another cut of the crystal, so that change includes rearranging the film from one cut to the other. Some of its molecules are on no cation, and its levels depend on how those are turned, so they aren't compared.", "r²SCAN+rVV10": -282.7, "r²SCAN": -279.3, "PBEsol": -264.2, "LDA": -360.6, "one-shot HSE06": -230.0}, {"member": "ZnO", "note": "It was cut through a plane of cations, which left at least one face grooved or stepped, with its outer plane only partly filled. Its layers here are equal groups of cations in order of their heights as cut, and one may span two planes. It lies on another cut of the crystal than the one that breaks the fewest bonds, on which it ended higher or left its phase. Like films may lie on either cut, and a difference between them can be mainly due to that. The bare film that its change counts from lies on another cut of the crystal, so that change includes rearranging the film from one cut to the other. Some of its molecules are on no cation, and its levels depend on how those are turned, so they aren't compared.", "r²SCAN+rVV10": -180.7, "r²SCAN": -169.2, "PBEsol": -175.1, "LDA": -271.5, "one-shot HSE06": -139.1}], "agreement": {"margin": 3.0, "all methods": {"on_each_member's_sign": {"agree": 3, "disagree": 0}, "on_each_pair's_order": {"agree": 3, "disagree": 0}}, "r²SCAN against r²SCAN+rVV10": {"on_each_member's_sign": {"agree": 3, "disagree": 0}, "on_each_pair's_order": {"agree": 3, "disagree": 0}, "mean_difference": 9.17, "mean_absolute_difference_as_percent_of_the_mean_size": 2.9, "mean_absolute_difference_in_changes_between_members_as_percent_of_their_mean_size": 3.1}, "PBEsol against r²SCAN+rVV10": {"on_each_member's_sign": {"agree": 3, "disagree": 0}, "on_each_pair's_order": {"agree": 3, "disagree": 0}, "mean_difference": 25.7, "mean_absolute_difference_as_percent_of_the_mean_size": 8.2, "mean_absolute_difference_in_changes_between_members_as_percent_of_their_mean_size": 16.2}, "LDA against r²SCAN+rVV10": {"on_each_member's_sign": {"agree": 3, "disagree": 0}, "on_each_pair's_order": {"agree": 3, "disagree": 0}, "mean_difference": -74.4, "mean_absolute_difference_as_percent_of_the_mean_size": 23.8, "mean_absolute_difference_in_changes_between_members_as_percent_of_their_mean_size": 12.4}, "one-shot HSE06 against r²SCAN+rVV10": {"on_each_member's_sign": {"agree": 3, "disagree": 0}, "on_each_pair's_order": {"agree": 3, "disagree": 0}, "mean_difference": 60.0, "mean_absolute_difference_as_percent_of_the_mean_size": 19.2, "mean_absolute_difference_in_changes_between_members_as_percent_of_their_mean_size": 15.0}}}, {"quantity": "the energy of the change from the bare film, against free H2O at 0 K, in eV for each (H2O taken up)", "methods_and_checks": ["Single points, in VASP unless another code is named, on r²SCAN+rVV10 structures that the learned potential PET-MAD searched, at 0 K with static nuclei. One-shot HSE06 is HSE06's energy and levels on r²SCAN+rVV10's orbitals, without self-consistency. r²SCAN+rVV10's adsorption energies of water, with no vibrations, against 10 heats measured on oxides' powders: 39% off on average (our mark is 25%), and 10 are too large in size; the changes between them are 59% off (mark 50%), and 26 of 33 go the right way. This missed our marks. r²SCAN+rVV10's adsorption energies of water and ammonia, with no vibrations, against 6 from thermal desorption off single faces of TiO2 and MgO: 24% off on average (our mark is 25%), and 5 are too large in size; the changes between them are 40% off (mark 50%), and 6 of 6 go the right way. This met our marks. r²SCAN+rVV10's surface energies with water, against 7 measured on powders: 62% off on average (our mark is 25%), and 0 are too large in size; the changes between them are 92% off (mark 50%), and 13 of 17 go the right way. This missed our marks. A search with twice the effort, from another seed, found a lower form, by over 0.02 J/m², in 3 of 34 films with an ending or moved ions that keep their phase. The largest gain was 0.09 J/m², or 8% of their mean surface energy. The records give the forms so found, but a film with no such start may have missed as much."], "members": [{"member": "AlN", "note": "Some of its molecules are on no cation, and its levels depend on how those are turned, so they aren't compared.", "r²SCAN+rVV10": -2.327, "r²SCAN": -2.212, "PBEsol": -2.07, "LDA": -2.395, "one-shot HSE06": -1.992}, {"member": "GaN", "note": "It was cut through a plane of cations, which left at least one face grooved or stepped, with its outer plane only partly filled. Its layers here are equal groups of cations in order of their heights as cut, and one may span two planes. It lies on another cut of the crystal than the one that breaks the fewest bonds, on which it ended higher or left its phase. Like films may lie on either cut, and a difference between them can be mainly due to that. The bare film that its change counts from lies on another cut of the crystal, so that change includes rearranging the film from one cut to the other. Some of its molecules are on no cation, and its levels depend on how those are turned, so they aren't compared.", "r²SCAN+rVV10": -1.685, "r²SCAN": -1.575, "PBEsol": -1.493, "LDA": -1.813, "one-shot HSE06": -1.412}, {"member": "ZnO", "note": "It was cut through a plane of cations, which left at least one face grooved or stepped, with its outer plane only partly filled. Its layers here are equal groups of cations in order of their heights as cut, and one may span two planes. It lies on another cut of the crystal than the one that breaks the fewest bonds, on which it ended higher or left its phase. Like films may lie on either cut, and a difference between them can be mainly due to that. The bare film that its change counts from lies on another cut of the crystal, so that change includes rearranging the film from one cut to the other. Some of its molecules are on no cation, and its levels depend on how those are turned, so they aren't compared.", "r²SCAN+rVV10": -1.065, "r²SCAN": -0.952, "PBEsol": -0.913, "LDA": -1.232, "one-shot HSE06": -0.82}], "agreement": {"margin": 0.03, "all methods": {"on_each_member's_sign": {"agree": 3, "disagree": 0}, "on_each_pair's_order": {"agree": 3, "disagree": 0}}, "r²SCAN against r²SCAN+rVV10": {"on_each_member's_sign": {"agree": 3, "disagree": 0}, "on_each_pair's_order": {"agree": 3, "disagree": 0}, "mean_difference": 0.113, "mean_absolute_difference_as_percent_of_the_mean_size": 6.7, "mean_absolute_difference_in_changes_between_members_as_percent_of_their_mean_size": 0.4}, "PBEsol against r²SCAN+rVV10": {"on_each_member's_sign": {"agree": 3, "disagree": 0}, "on_each_pair's_order": {"agree": 3, "disagree": 0}, "mean_difference": 0.2, "mean_absolute_difference_as_percent_of_the_mean_size": 11.8, "mean_absolute_difference_in_changes_between_members_as_percent_of_their_mean_size": 8.3}, "LDA against r²SCAN+rVV10": {"on_each_member's_sign": {"agree": 3, "disagree": 0}, "on_each_pair's_order": {"agree": 3, "disagree": 0}, "mean_difference": -0.121, "mean_absolute_difference_as_percent_of_the_mean_size": 7.1, "mean_absolute_difference_in_changes_between_members_as_percent_of_their_mean_size": 7.8}, "one-shot HSE06 against r²SCAN+rVV10": {"on_each_member's_sign": {"agree": 3, "disagree": 0}, "on_each_pair's_order": {"agree": 3, "disagree": 0}, "mean_difference": 0.284, "mean_absolute_difference_as_percent_of_the_mean_size": 16.8, "mean_absolute_difference_in_changes_between_members_as_percent_of_their_mean_size": 7.1}}}, {"quantity": "the mean surface stress, in N/m", "methods_and_checks": ["Single points, in VASP unless another code is named, on r²SCAN+rVV10 structures that the learned potential PET-MAD searched, at 0 K with static nuclei. One-shot HSE06 is HSE06's energy and levels on r²SCAN+rVV10's orbitals, without self-consistency. It hasn't been checked against measurements. A search with twice the effort, from another seed, found a lower form, by over 0.02 J/m², in 3 of 34 films with an ending or moved ions that keep their phase. The largest gain was 0.09 J/m², or 8% of their mean surface energy. The records give the forms so found, but a film with no such start may have missed as much."], "members": [{"member": "AlN", "note": "Some of its molecules are on no cation, and its levels depend on how those are turned, so they aren't compared.", "r²SCAN+rVV10": 0.39}, {"member": "GaN", "note": "It was cut through a plane of cations, which left at least one face grooved or stepped, with its outer plane only partly filled. Its layers here are equal groups of cations in order of their heights as cut, and one may span two planes. It lies on another cut of the crystal than the one that breaks the fewest bonds, on which it ended higher or left its phase. Like films may lie on either cut, and a difference between them can be mainly due to that. The bare film that its change counts from lies on another cut of the crystal, so that change includes rearranging the film from one cut to the other. Some of its molecules are on no cation, and its levels depend on how those are turned, so they aren't compared.", "r²SCAN+rVV10": 0.28}, {"member": "ZnO", "note": "It was cut through a plane of cations, which left at least one face grooved or stepped, with its outer plane only partly filled. Its layers here are equal groups of cations in order of their heights as cut, and one may span two planes. It lies on another cut of the crystal than the one that breaks the fewest bonds, on which it ended higher or left its phase. Like films may lie on either cut, and a difference between them can be mainly due to that. The bare film that its change counts from lies on another cut of the crystal, so that change includes rearranging the film from one cut to the other. Some of its molecules are on no cation, and its levels depend on how those are turned, so they aren't compared.", "r²SCAN+rVV10": 0.52}]}, {"quantity": "the polar shift in the film's middle, as a percentage of the crystal's", "methods_and_checks": ["Single points, in VASP unless another code is named, on r²SCAN+rVV10 structures that the learned potential PET-MAD searched, at 0 K with static nuclei. One-shot HSE06 is HSE06's energy and levels on r²SCAN+rVV10's orbitals, without self-consistency. It hasn't been checked against measurements. A search with twice the effort, from another seed, found a lower form, by over 0.02 J/m², in 3 of 34 films with an ending or moved ions that keep their phase. The largest gain was 0.09 J/m², or 8% of their mean surface energy. The records give the forms so found, but a film with no such start may have missed as much. With hydrogen on the faces, the levels depend on which of several nearly tied arrangements is lowest. In 33 of our first 94 watered films with several forms, those within 0.1 eV of each other differed by over 0.5 eV in the vacuum's step, and by up to 1.9 eV, or 30% of an ionisation energy."], "members": [{"member": "AlN", "note": "Some of its molecules are on no cation, and its levels depend on how those are turned, so they aren't compared.", "r²SCAN+rVV10": 100.0}, {"member": "GaN", "note": "It was cut through a plane of cations, which left at least one face grooved or stepped, with its outer plane only partly filled. Its layers here are equal groups of cations in order of their heights as cut, and one may span two planes. It lies on another cut of the crystal than the one that breaks the fewest bonds, on which it ended higher or left its phase. Like films may lie on either cut, and a difference between them can be mainly due to that. The bare film that its change counts from lies on another cut of the crystal, so that change includes rearranging the film from one cut to the other. Some of its molecules are on no cation, and its levels depend on how those are turned, so they aren't compared.", "r²SCAN+rVV10": 100.0}, {"member": "ZnO", "note": "It was cut through a plane of cations, which left at least one face grooved or stepped, with its outer plane only partly filled. Its layers here are equal groups of cations in order of their heights as cut, and one may span two planes. It lies on another cut of the crystal than the one that breaks the fewest bonds, on which it ended higher or left its phase. Like films may lie on either cut, and a difference between them can be mainly due to that. The bare film that its change counts from lies on another cut of the crystal, so that change includes rearranging the film from one cut to the other. Some of its molecules are on no cation, and its levels depend on how those are turned, so they aren't compared.", "r²SCAN+rVV10": 100.0}]}]}